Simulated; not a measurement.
{"formula": "Mn3Ir", "space_group": "Pm-3m", "property": "relaxed structure and ground state", "method": {"name": "rev-vdW-DF2", "program": "VASP 6.6.1", "in_general": "The crystal is relaxed with density functional theory in VASP, a plane-wave PAW code, using rev-vdW-DF2, a nonlocal van der Waals functional, with spin. DFT starts from a learned potential's guess (PET-MAD or PET-OMat) where that lies near the starting structure, and from the starting structure too where the guess goes far. A few collinear magnetic orders are tried wherever a moment survives, and the relaxation keeps the starting symmetry unless such an order lowers it. All this is at 0 K, for perfectly ordered crystals, without zero-point energy, spin–orbit coupling or a Hubbard U. VASP gives the energies, forces and stresses, and our own optimiser moves the atoms and the cell, with the stress corrected for the finite cutoff.", "caveats": ["This functional's exchange is a GGA's, which makes a magnetic insulator's gap far too narrow, or closes it. In our test rev-vdW-DF2 gave NiCl₂ 1.0 eV, where HSE06 gave 4.2."]}, "notes": ["This functional's exchange is a GGA's, which makes a magnetic insulator's gap far too narrow, or closes it. In our test rev-vdW-DF2 gave NiCl₂ 1.0 eV, where HSE06 gave 4.2."], "caution": "Some of these results are doubtful; see the notes after them.", "values": {"volume_Å3_per_atom": 12.2, "density_g_per_cm3": 12.15, "formation_energy_eV_per_atom": -0.198, "band_gap_eV": 0.0, "magnetic_order": "ferrimagnetic", "net_spin_moment_μB_per_formula_unit": 1.32, "largest_atomic_spin_moment_μB": 2.5}, "structure": {"cell": {"a": 3.655}, "sites": [["Mn", "3c", 0, 0.5, 0.5], ["Ir", "1a", 0, 0, 0]], "relaxed_in": "rev-vdW-DF2", "starting_structure": "a calculated one from the Alexandria database", "before_relaxation": {"space_group": "Pm-3m", "cell": {"a": 3.694}, "sites": [["Mn", "3c", 0, 0.5, 0.5], ["Ir", "1a", 0, 0, 0]]}}, "notes_on_the_results": {"notes": ["Relaxed Mn₃Ir: space group Pm-3m, 4 atoms in the primitive cell, 12.20 Å³ per atom, 12.15 g/cm³", "Neighbours: Mn has 8 Mn at 2.58 Å and 4 Ir at 2.58 Å [cuboctahedron]. Ir has 12 Mn at 2.58 Å [cuboctahedron]. The shortest Ir–Ir distance is 3.65 Å.", "Formation energy: −0.198 eV per atom, from antiferromagnetic γ-Mn (space group I4/mmm, not its usual form) and fcc Ir (space group Fm-3m).", "Magnetism: ferrimagnetic, with a net moment of 1.32 μB per formula unit (μ₀M = 0.316 T). Spins are opposed in 2/3 of the Mn–Mn pairs at 2.58 Å and in none at 3.65 Å. The moments within atomic spheres, whose radii are about 0.4 of each atom's shortest bond and so grow with it, are Mn 1.88 and −2.50 μB.", "This is the lowest state found from 19 collinear starts. On one structure close to the final one, rougher runs with fewer k-points give the states these energies in meV per Mn, by the share of Mn–Mn pairs that are opposed: this order (2/3 at 2.58 Å and none at 3.65 Å), −190; 2/3 at 2.58 Å and 1/3 at 3.65 Å, −84; half at 2.58 Å and all at 3.65 Å, −57; half at 2.58 Å and 2/3 at 3.65 Å, −41; parallel (0.7 μB on Mn), 0. With each relaxed and with the full k-points, this state lies 154 meV per Mn below parallel spins. The list leaves out further states, from −29 up.", "By our own fit to the orders' energies, the couplings compete. So a non-collinear order, which this search leaves out, is likely to be lower.", "This order strains the crystal by up to 0.3%, which is averaged out in the structure above.", "Band gap (rev-vdW-DF2): none, so it is a metal. The density of states at the Fermi level, averaged over about 0.1 eV, is 0.85 per eV per atom. Its spin polarisation is 20%, in favour of the minority spin."], "on_the_method": {"caveats": ["Its ground state is ferrimagnetic by opposed spins, unequal in size or number, on sites that are all alike in the starting structure."]}}, "run_times": {"this_calculation": ["VASP, rev-vdW-DF2 single point, 25 runs (light settings): from 26 s (4 atoms, 500 k-points) to 3.1 min (8 atoms, 250 k-points, spin-polarised) on 16 vCPUs, summing to 35 min.", "The learned potential PET-OMat, finite-difference Hessian to precondition DFT's relaxation, 13 runs: from 7 s to 11 s (both of those: 4 atoms) on 4 vCPUs (Intel Xeon), summing to 1.8 min.", "VASP, rev-vdW-DF2 relaxation, 13 runs (spin-polarised): from 2.3 min (4 atoms, 500 k-points, 4 steps) to 18 min (8 atoms, 216 k-points, 6 steps) on 16 vCPUs, summing to 71 min.", "VASP, rev-vdW-DF2 single point with band energies (4 atoms, 2,178 k-points, bands at 210 k-points, spin-polarised): 2.9 min on 16 vCPUs (Intel Xeon).", "Together these used 29 vCPU-hours."]}}